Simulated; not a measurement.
{"formula": "Ca2AuGe", "space_group": "P4/mmm", "property": "plasma frequency and Fermi velocity", "method": {"name": "r²SCAN", "program": "The DFT code and BoltzTraP2 26.3.1", "known_error": "In our tests on 28 metals, its plasma frequencies missed the measured ones by 13% in the median and were mostly too high, most of all in the magnets Fe and FeSn, at 1.7 and 2.6 times the measured."}, "notes": ["BoltzTraP2 interpolated the bands from 1355 irreducible k-points. The sums over the Fermi surface are at 300 K, without spin–orbit coupling. The plasma frequency is Drude's, unscreened. All electrons are taken to have one mean free path λ, which isn't calculated. Correlations that make electrons heavier are left out."], "values": {"plasma_frequency_eV": 4.47, "rms_fermi_velocity_1e5_m_per_s": 6.61, "resistivity_times_mean_free_path_1e-16_ohm_m2": 18.0, "lowest_plasma_frequency_eV": 3.43, "highest_plasma_frequency_eV": 6.03, "resistivity_times_mean_free_path_along_best_axis_1e-16_ohm_m2": 11.8, "resistivity_times_mean_free_path_along_worst_axis_1e-16_ohm_m2": 24.5}, "structure": {"cell": {"a": 5.224, "c": 3.452}, "sites": [["Ca", "2e", 0, 0.5, 0.5], ["Au", "1a", 0, 0, 0], ["Ge", "1c", 0.5, 0.5, 0]], "relaxed_in": "r²SCAN", "starting_structure": "a calculated one from the Alexandria database"}, "ground_state": {"method": "r²SCAN", "program": "dft", "energy_above_hull_meV_per_atom": 78, "magnetic_order": "none"}, "notes_on_the_results": {"notes": ["The plasma frequency is 3.43 eV in the ab plane and 6.03 along c, with a root mean square of 4.47. On their own k-mesh, these sums have 0.41 states per eV and atom at the Fermi level.", "The resistivity times λ is 24.5 × 10⁻¹⁶ Ω m² in the ab plane and 11.8 along c, with a harmonic mean of 18.0."]}, "run_times": {"this_property": ["r²SCAN single point with band energies, 6 runs (4 atoms, 448 k-points): from 11 s (bands at 90 k-points) to 21 s (bands at 320 k-points) on 4 vCPUs (Intel Xeon), summing to 97 s.", "r²SCAN single point with band energies (4 atoms, 448 k-points, bands at 1,355 k-points): 10 s on 16 vCPUs (Intel Xeon).", "BoltzTraP2, band interpolation and Boltzmann transport, 4 runs (4 atoms, 3 bands): from 9 s (90 irreducible k-points) to 21 s (1,355 irreducible k-points) on 4 vCPUs (AMD EPYC), summing to 51 s.", "Together these used 13 vCPU-minutes."]}}